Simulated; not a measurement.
{"formula": "CaRhTeO6", "space_group": "P-31c", "property": "orbital make-up of the electronic states", "method": {"name": "r²SCAN, with Löwdin's projections of the states", "program": "our DFT code", "known_error": "In our tests on 61 crystals, our DFT code and VASP agreed within 0.05 eV on a centre and 1 point on a share nine times in ten, but another choice of orbitals often changes a share by 10 to 60% of itself, and typically moves a centre by 0.1 eV, or by 0.3 for an early metal's d and 0.7 for a metal's p."}, "notes": ["Our DFT code projects the states on free atoms' orbitals, made orthogonal by Löwdin's method, and our own script averages over energy, so counts and shares are approximate.", "A shell's centre is the mean energy of the middle 80% of its filled states, over all its element's atoms, and its marks are the means around their 10% and 90% points. Its count includes its share of the bonds, so a formally empty shell has one too.", "What a shell has below the lowest energy that is counted, as in the 2s bands of N, O and F, is left out, so its count can be short.", "Energies are from the valence-band top, and states are counted down to −12 eV, or −17 for Te 5s. A shell may have gaps between its marks, so its centre is a mean and needn't be a level. Weight in a distant band can pull a mark far out, and the centre too.", "The shares of the highest filled and the lowest empty state are means over any states that are degenerate with them. Those within 0.3 eV can differ, since a flatter band nearby can outweigh that state.", "The rest of the states lies in shells that aren't named, such as most elements' outer s, or in no orbital, as between the atoms. Most metals' empty p shells aren't projected on, so their neighbours' counts and shares take in part of that weight.", "The empty d shell of Ca is projected on for the shares, and not for the counts.", "The d shell of Ca is wide enough to take in part of the neighbours' states, so its weight in the filled states can be too high.", "These states are calculated without spin–orbit coupling, which would split Te 5p.", "The remaining notes are on the crystal's structure and ground state.", "The magnetic orders were compared without spin–orbit coupling, which is strong on Rh, and can change which is lowest.", "r²SCAN can choose the wrong magnetic order, or give one to a crystal that really has none."], "caution": "The crystal's structure or ground state is in some doubt; see the notes after the results.", "values": {"filled_shells": {"Rh 4d": {"electrons_per_atom": 6.9, "centre_eV": -3.2, "lower_mark_eV": -6.5, "upper_mark_eV": -0.3}, "Te 5s": {"electrons_per_atom": 0.7, "centre_eV": -10.1, "lower_mark_eV": -10.3, "upper_mark_eV": -6.1}, "Te 5p": {"electrons_per_atom": 1.2, "centre_eV": -6.24, "lower_mark_eV": -7.0, "upper_mark_eV": -3.3}, "O 2p": {"electrons_per_atom": 5.0, "centre_eV": -3.5, "lower_mark_eV": -6.5, "upper_mark_eV": -1.4}}, "shares_within_0.3_eV_of_the_valence_band_top_percent": {"Rh 4d": 50, "O 2p": 46, "Te 5p": 1, "Ca 3d": 1, "the rest": 2}, "shares_within_0.3_eV_of_the_conduction_band_bottom_percent": {"Rh 4d": 57, "O 2p": 39, "Ca 3d": 1, "Te 5p": 1, "the rest": 2}, "shares_of_the_highest_filled_state_percent": {"Rh 4d": 51, "O 2p": 47, "Te 5p": 1, "the rest": 2}, "shares_of_the_lowest_empty_state_percent": {"Rh 4d": 62, "O 2p": 32, "Ca 3d": 2, "Te 5p": 2, "the rest": 1}, "other_spins_edge_below_the_valence_band_top_eV": 0.21, "other_spins_edge_above_the_conduction_band_bottom_eV": 2.26, "top_and_bottom_have_opposite_spins": false}, "structure": {"cell": {"a": 5.178, "c": 10.044}, "sites": [["Ca", "2b", 0, 0, 0], ["Rh", "2c", "1/3", "2/3", 0.25], ["Te", "2d", "2/3", "1/3", 0.25], ["O", "12i", 0.0073, 0.3696, 0.6433]], "relaxed_in": "r²SCAN", "starting_structure": "a calculated one from the Alexandria database"}, "ground_state": {"method": "r²SCAN", "program": "our DFT code", "energy_above_hull_meV_per_atom": 16, "magnetic_order": "ferromagnetic", "kind_of_order_is_decided_in_this_method": false}, "notes_on_the_results": {"notes": ["The remaining notes are on the crystal's structure and ground state.", "The magnetic order is undecided, since the lowest states are too close to rank with confidence.", "The gap depends on the order: in r²SCAN and on the same k-points, another state, with opposed spins and no net moment, has a gap that is 0.12 eV wider.", "A distortion to a lower symmetry strains the crystal by up to 1.3% and shifts atoms by up to 0.05 Å, which is averaged out in the structure that is given.", "Without a U, the gap in r²SCAN of a compound with moments on an open d shell can be several times too narrow."]}, "run_times": {"this_property": ["Our DFT code, r²SCAN single point with density of states, 2 runs (18 atoms, 147 k-points, 864-point k-mesh for the density of states, spin-polarised): 72 to 82 s each on 16 vCPUs (AMD EPYC).", "Of these, the runs added for the analysis of the shells (methods run: r²SCAN) used 19 vCPU-minutes.", "Of these, the runs added for the analysis of the band edges (methods run: r²SCAN) used 22 vCPU-minutes.", "A calculation may also rest on runs that weren't added for it."]}}